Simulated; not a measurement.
{"formula": "ZrNb2Al2", "space_group": "P4/mbm", "property": "optical response and colour of a metal", "method": {"name": "r²SCAN", "program": "our DFT code", "known_error": "In our tests on 21 metals, its reflectance near 633 nm missed the measured one by 4 percentage points in the median, but by 19 to 28 in copper, TiN and AuAl₂, and in an earlier test by 38 in VN."}, "notes": ["The spectrum is that of independent particles, without local fields or spin–orbit coupling. The free electrons' damping isn't calculated, but taken as 0.1 eV. The transitions between bands are smeared by 0.1 eV, and their lifetimes, which would smooth peaks and dips, are left out.", "A reflectance is a flat surface's at normal incidence, and the colour is that of its mirror reflection in daylight. They and ε are means over polarisations. The film is free-standing and has that mean ε, and the sunlight is AM1.5G. The sphere is far smaller than the wavelength, and a value for a range is a mean over photon energy.", "The lowest plasmon is taken as the first energy at which ε₁ rises through zero with an ε₂ under 2, or under 5 if that zero is sharp. The strongest peak of energy loss can lie far higher. Over 8 eV ε₁ often grazes zero, so the plasmon can be many eV wide, and another zero could have counted. Its energy hasn't been tested against measurement."], "structure": {"cell": {"a": 7.236, "c": 3.457}, "sites": [["Zr", "2a", 0, 0, 0], ["Nb", "4h", 0.174, 0.674, 0.5], ["Al", "4g", 0.3772, 0.8772, 0]], "relaxed_in": "r²SCAN", "starting_structure": "a calculated one from the Alexandria database"}, "values": {"unscreened_plasma_energy_of_free_electrons_eV": 4.11, "least_unscreened_plasma_energy_over_polarisations_eV": 2.84, "polarisation_of_plasmon_and_onset": "along c", "lowest_plasmon_eV": 17.64, "interband_onset_eV": null, "reflectance_percent": {"450 nm": 49, "550 nm": 48, "633 nm": 47, "650 nm": 47}, "permittivity_at_633_nm": {"ε1": 6.9, "ε2": 18}, "interband_ε2": {"0.5 eV": 26, "0.75 eV": 27, "1 eV": 24, "1.25 eV": 18, "1.5 eV": 17, "2 eV": 17, "3 eV": 15, "5 eV": 9.9}, "colour_CIELAB": {"L*": 75, "a*": 0, "b*": -1, "C*": 1}, "sunlight_absorbed_by_an_opaque_piece_percent": 47, "daylight_through_a_10_nm_film_percent": 25, "width_of_hyperbolic_range_eV": 0.0, "absorption_of_a_small_sphere_in_water_um2_per_um3": {"400 to 700 nm": 13, "700 to 1350 nm": 6.4}, "mean_interband_ε2_from_800_to_2500_nm": 22}, "ground_state": {"method": "r²SCAN", "program": "our DFT code", "energy_above_hull_meV_per_atom": 63, "magnetic_order": "none"}, "repeats": [{"of": "a metal's optical spectrum", "report": ["Where the record gives no value, any figure that this repeat has for it isn't a value either.", "Optical spectrum by independent particles, in VASP with r²SCAN, on the structure that r²SCAN relaxed in our DFT code, without local fields or spin–orbit coupling. It takes from our DFT code what the highest bands add to ε₁. The free electrons' damping isn't calculated, but taken as 0.1 eV. VASP smears the transitions by 0.24 eV, against 0.1 in our DFT code, so more of the lowest ones' absorption can show at 0.5 eV.", "The free electrons' plasma energy is 4.02 eV (2.7 across c and 5.8 along c). The plasmon is given for light polarised along c, where the crystal conducts best. That polarisation's ε₁ first rises through zero at 1.67 eV, but with an ε₂ of 12 that is too damped to count as a plasmon. The lowest zero that is sharp, or has little loss, is the plasmon at 17.75 eV.", "The transitions between bands give a mean ε₂ of 34 at 0.5 eV, 24 at 1 eV, 17 at 2 eV, 15 at 3 eV and 10 at 5 eV. For light polarised along c, their ε₂ is already over 1 at 0.3 eV, the lowest energy that is looked at, so no onset is given. A clear window, in which it stays under 1 just above the plasmon, is looked for only where the plasmon lies under 5 eV.", "At 633 nm (1.96 eV) the mean ε is 6.9 + 17i, which carries no surface plasmon at this wavelength, so that the quality −ε₁/ε₂ counts as 0, and a flat surface reflects 47%, as a mean over polarisations. By axis it reflects 48% across c and 44% along c, a contrast of 5 points by the unrounded values.", "It reflects 49% at 450 nm, 47% at 550 nm and 47% at 650 nm. In daylight that is a lightness L* of 74, with a* = 0 (red is positive and green negative) and b* = −1 (yellow is positive and blue negative), for a chroma of 1.", "An opaque piece absorbs 47% of sunlight (AM1.5G), and a free film 10 nm thick, with its ε averaged over directions, would pass 25% of daylight.", "A sphere of it in water, far smaller than the wavelength, has a cross-section for absorption, in μm² for each μm³, of 13 from 400 to 700 nm and 6.3 from 700 to 1350 nm, as means over photon energy. It has no strong, clear peak between 0.5 and 5 eV, but rises to 53 by 5 eV. The sphere's plasmon needs ε₁ near −3.5 and a small ε₂.", "From 800 to 2500 nm the transitions between bands give a mean ε₂ of 24. Within that range their ε₂ is 34 at 0.5 eV, 28 at 0.75 eV, 24 at 1 eV, 20 at 1.25 eV and 17 at 1.5 eV.", "From 0.50 eV to 1.66 eV, ε₁ is negative for one polarisation and positive for another, and that is the widest of several such stretches. But to count as hyperbolic it has to be larger in size than ε₂ in both, and no such range is 0.05 eV wide. Within that stretch it comes nearest at 1.43 eV, where ε is 8.9 + 21i across c and −5.5 + 13i along c.", "These values are from the mean of the spectra on several k-meshes, whose plasma energies are 4.0, 4.0 and 4.0 eV."]}], "notes_on_the_results": {"notes": ["The free electrons' plasma energy is 4.11 eV (2.8 across c and 5.9 along c). The plasmon is given for light polarised along c, where the crystal conducts best. That polarisation's ε₁ first rises through zero at 1.63 eV, but with an ε₂ of 11 that is too damped to count as a plasmon. The lowest zero that is sharp, or has little loss, is the plasmon at 17.64 eV.", "For light polarised along c, the ε₂ of the transitions between bands is already over 1 at 0.3 eV, the lowest energy that is looked at, so no onset is given. A clear window, in which it stays under 1 just above the plasmon, is looked for only where the plasmon lies under 5 eV.", "At 633 nm, depending on the polarisation, it reflects 49% across c and 43% along c, a contrast of 5 points by the unrounded values.", "The absorption of a small sphere of it in water has no strong, clear peak between 0.5 and 5 eV, but rises to 53 μm² per μm³ by 5 eV. The sphere's plasmon needs ε₁ near −3.5 and a small ε₂.", "From 0.53 eV to 1.63 eV, ε₁ is negative for one polarisation and positive for another, and that is the widest of several such stretches. But to count as hyperbolic it has to be larger in size than ε₂ in both, and no such range is 0.05 eV wide. Within that stretch it comes nearest at 1.46 eV, where ε is 9.0 + 20i across c and −5.1 + 11i along c."]}, "run_times": {"this_property": ["Our DFT code, r²SCAN single point with independent-particle optics (10 atoms, 350 k-points, 175-point k-mesh for the optics, 130 bands, k·p interpolation between the k-points): 63 s on 4 vCPUs (AMD EPYC)."]}}